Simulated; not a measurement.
{"formula": "K3SrAc2O6", "space_group": "C2/m", "property": "magnetocrystalline anisotropy and orbital moments", "method": {"name": "r²SCAN with spin–orbit coupling, by second variation with a local stand-in for r²SCAN's exchange–correlation kernel in the spins' response", "program": "dft", "known_error": "On 20 ferromagnetic metals in our tests, given their measured structures and orders, it had the measured easy direction for 15 and the anisotropy constant within a factor of two for 10, but another order can reverse its sign."}, "notes": ["These values belong to the calculated collinear order, which may well not be the real one, and another order would have others.", "The finest k-mesh has 1,536 points, with 133 empty bands and a smearing of 0.1 eV.", "An element's sites are numbered as they come in the structure.", "The remaining notes are on the crystal's structure and ground state.", "r²SCAN can give a metal moments that are too large, or that the real one lacks, and can choose the wrong order."], "caution": "The crystal's structure or ground state is in some doubt; see the notes after the results.", "values": {"anisotropy_constant_MJ_per_m3": null}, "structure": {"cell": {"a": 6.501, "b": 11.49, "c": 6.598, "beta": 108.24}, "sites": [["K", "2a", 0, 0, 0], ["K", "4g", 0, 0.3396, 0], ["Sr", "2d", 0, 0.5, 0.5], ["Ac", "4h", 0, 0.1643, 0.5], ["O", "4i", 0.2268, 0, 0.7021], ["O", "8j", 0.2426, 0.3312, 0.703]], "relaxed_in": "r²SCAN", "starting_structure": "a calculated one from the Alexandria database"}, "ground_state": {"method": "r²SCAN", "program": "dft", "energy_above_hull_meV_per_atom": 51, "magnetic_order": "ferromagnetic", "kind_of_order_is_decided_in_this_method": false}, "notes_on_the_results": {"notes": ["None of the figures below is given as a value, since it is an oxide or a halide that comes out as a metal, which is often false and then spoils the anisotropy.", "Spin–orbit coupling is added to the collinear state by second variation. In r²SCAN the spin moments within atomic spheres are Ac 0.03, O1 0.06, O2 0.21 μB.", "The easiest direction comes out as [0.90 0 1]. Spins along b cost 1.47 meV per magnetic atom more, and along [1 0 −0.78], the hardest, 3.57. The barrier between the first two is K = 4.02 MJ/m³, to within about 0.33 from the k-points and their smearing.", "Orbital moments within atomic spheres, in second variation, with the spins along [0.90 0 1] and then along b, and positive where parallel to the atom's spin: Ac 0.024 and 0.018; O1 −0.019 and −0.006; O2 −0.045 and −0.030 μB.", "The remaining notes are on the crystal's structure and ground state.", "The magnetic order is undecided, since the lowest states are too close to rank with confidence.", "The ground state's Fermi level lies about 0.2 eV below a gap of about 3.8 eV, with 1 hole between them for every 12 atoms. The crystal's carriers and moments are those of holes in its anions' p bands. A functional without exact exchange spreads such holes too far, and so can a hybrid on the same symmetric structure. A real crystal would probably trap them, on single anions or in bonds between two, and not be a magnetic metal."]}, "run_times": {"this_property": ["r²SCAN single point with force-theorem magnetic anisotropy, 2 runs (12 atoms, 192 k-points, spin-polarised): 74 s and 7.7 min (1,536-point k-mesh for the non-self-consistent bands) on 16 vCPUs (Intel Xeon).", "pymatgen, Ewald sums of magnetic dipoles: 1 s on 4 vCPUs (AMD EPYC).", "Together these used 2.4 vCPU-hours."]}}